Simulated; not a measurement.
{"formula": "PtCd4", "space_group": "Im-3m", "property": "Bader charges", "method": {"name": "r²SCAN, with Bader's analysis of the density", "program": "our DFT code", "known_error": "In our tests on over 100 crystals, our DFT code's and VASP's mean charges of an element differed by 0.01 e in the median, and by about 0.3 e at most, in perchlorates, where our DFT code's match a calculation with all the electrons."}, "notes": ["A Bader charge is not an oxidation state: in a salt it's usually smaller, and in an alloy it also counts how the atoms share the space.", "Our own script averages the atoms' charges, and gives any maximum of the density on a bond between two like atoms of a non-metal or metalloid to those atoms.", "Electrons between the atoms, as in an electride, count as an atom's unless the density has a maximum there.", "The values leave out spin–orbit coupling."], "structure": {"cell": {"a": 6.227}, "sites": [["Pt", "2a", 0, 0, 0], ["Cd", "8c", 0.25, 0.25, 0.25]], "relaxed_in": "r²SCAN", "starting_structure": "a calculated one from the Open Quantum Materials Database"}, "values": {"mean_charges_e": {"Pt": -1.04, "Cd": 0.26}, "mean_basin_volumes_Å3": {"Pt": 23.9, "Cd": 24.2}}, "ground_state": {"method": "r²SCAN", "program": "our DFT code", "energy_above_hull_meV_per_atom": 0, "magnetic_order": "none"}, "run_times": {"this_property": ["Our DFT code, r²SCAN single point with Bader charges (5 atoms, 9×9×9 k-mesh): 15 s on 4 vCPUs (Intel Xeon)."]}}